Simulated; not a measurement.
{"step": "RuH(PF3)4* → Ru(PF3)4* + H*", "face": "CsCl-type RuSi(110)", "about": "Part of a network of reactions for the thermal atomic layer deposition of RuSi on itself. The slab was cut from the crystal at rev-vdW-DF2's lattice (a = 2.931 Å), and is 6.3 Å thick, with its lowest 50% of atoms held and Ru and Si outermost. In rev-vdW-DF2 it had the lowest surface energy of 8 endings of 5 low-index faces that aren't polar, each in its smallest cell, at chemical potentials midway between those of the film's equilibria with its two neighbouring solids. In rev-vdW-DF2's tests of this slab with Cl, CO and an adatom, a finer k-mesh than the energies' moved an energy of adsorption by up to 0.03 eV (1.5%), a wider cell (where the site was the same) by 0.02 eV (1.1%), and more held layers by 0.04 eV (2.2%), where the percentages are of those energies' mean size. The film is taken to be this form of the crystal, though it may grow in another, or be amorphous.", "method": "Plane-wave PAW DFT in our DFT code. rev-vdW-DF2 made the structures and vibrations, from starts that learned potentials proposed, and r²SCAN+rVV10, optB88-vdW and RPBE are single points on those structures. optB88-vdW is close kin to rev-vdW-DF2, so their agreement shows little, and RPBE has no dispersion, so it binds large fragments too weakly. A star marks what is adsorbed. Each fragment is alone in its cell on a clean face, where a film that grows is crowded and rough. Energies are electronic, with no zero-point energy unless they say so. The slab is Ru56Si56, with its lowest 56 atoms held, in a cell of 1.70 nm² by 25 Å, with a dipole correction. Its k-mesh is 2×2 shifted for structures and 3×3 for energies, which are extrapolated from a Gaussian smearing of 0.2 eV. Each energy had a search for lower electronic states. rev-vdW-DF2's also tested for a magnet, and the other methods have spin only where it found one. Wavenumbers are with the slab held still, so by the reduced mass the stretch of a bond to one of its atoms is too low, by up to about half where that atom is much the lighter. Reactants and products are each at their lowest found, and apart, from runs that aren't among those timed here. Atoms count as bonded within 1.22 times the sum of their covalent radii plus 0.1 Å, and hollows of different stacking aren't told apart.", "search": "The learned potential PET-MAD began 18 scans and 40 guesses with the bonds half made, and refined the lowest, which it also tried at 24 other places. Another learned potential climbed from 32 copies of the lowest tops. DFT tried 3 of the lowest paths, and a lower one may exist. Moves between sites and conformers are taken to be faster than the step. One calculator jumped between all these structures, which is the likely cause of any warning on its trajectory's energy.", "known_errors": ["Against 15 barriers of small molecules on Ru, Rh, Ir and NiAl, derived from measurements (three are those of functionals that match molecular beams, one of them RPBE), the mean absolute error was 0.41 eV (46% of the mean size) in rev-vdW-DF2, 0.50 (55%) in r²SCAN+rVV10, 0.35 (39%) in optB88-vdW and 0.16 (18%) in RPBE. On average rev-vdW-DF2 put the 7 from the gas 0.56 eV (77%) too low, the 5 splittings on the surface 0.29 eV (31%) too low and the 3 recombinations 0.28 eV (22%) too high. In rev-vdW-DF2, 29 differences between them of over 0.2 eV (0.87 on average) were 58% off, and 86% had the right sign. So rev-vdW-DF2 missed our pass mark (0.2 eV and 25%, with differences under 50% off and 85% right in sign). RPBE met it. Trends between faces are barely tested. No measured case had a halogen, a precursor or a large ligand, or was on Mo or a silicide.", "In all 26 whole reactions that were checked against tabulated enthalpies (of metal halides, carbonyls and RuO₄), all four methods put the way from the gaseous precursor to the film too far uphill, by a mean 1.6 to 1.9 eV a molecule (47% to 57% of the mean size). Their spread doesn't show this error, and how it's shared among the steps is unknown.", "A random 162 steps were searched again on PET-MAD alone, about three times as hard and from another seed. In rev-vdW-DF2 its top was over 0.1 eV lower (about 14% of a typical barrier) in 24, and that much higher in 11. Only 10 of the lower ones were converged saddles that lead to the products, and those were at most 0.5 eV lower.", "As a test of the program alone, VASP made r²SCAN+rVV10 single points on the same structures for 1099 steps of smaller fragments without spin. Its barriers differed from our DFT code's by a mean 0.004 eV (0.6% of their mean size), and by at most 0.03."], "outcome": "On the lowest proposed path DFT couldn't converge this step's saddle, so the barrier is only an estimate, which may be too high or too low. The top is no stationary point: DFT relaxed it with its reacting coordinates held where PET-MAD's path was highest, and with springs on any other bond within the adsorbate that was about to part. Its distances from the slab were held too, as a first relaxation slid away from that point or was otherwise unsound. ", "reaction_energy_eV": {"rev-vdW-DF2": -0.63, "r²SCAN+rVV10": -0.69, "optB88-vdW": -0.54, "RPBE": -0.1, "range": "0.59 eV, 120% of their mean size (0.15 eV without RPBE)", "signs": "agree"}, "in_rev-vdW-DF2": {"apart": {"RuH(PF3)4*": "H to 1 Ru", "Ru(PF3)4*": "Ru to 2 Ru and 2 Si; P to 1 Ru (×2)", "H*": "H to 1 Ru"}, "at_the_top": {"bonds_to_the_slab_Å": {"Ru1–Si(s)": [2.75], "Ru1–Ru(s)": [2.96, 3.0], "H18–Ru(s)": [1.64]}, "own_bonds_Å": {"Ru1–P3": 2.25, "F2–P3": 1.57, "P3–F4": 1.57, "P3–F5": 1.57, "Ru1–P7": 2.24, "F6–P7": 1.58, "P7–F8": 1.58, "P7–F9": 1.58, "Ru1–P11": 2.33, "F10–P11": 1.57, "P11–F12": 1.58, "P11–F13": 1.57, "Ru1–P15": 2.25, "F14–P15": 1.59, "P15–F16": 1.59, "P15–F17": 1.58}, "bader_charge_e": -0.22, "bader_charges_e": {"Ru1": 0.04, "F2": -0.8, "P3": 2.41, "F4": -0.79, "F5": -0.79, "F6": -0.8, "P7": 2.36, "F8": -0.8, "F9": -0.79, "F10": -0.81, "P11": 2.38, "F12": -0.79, "F13": -0.8, "F14": -0.81, "P15": 2.31, "F16": -0.81, "F17": -0.79}, "work_function_eV": {"clean": 5.13, "with_it": 4.91}, "d_band_centre_of_the_bonded_atoms_when_clean_eV": -1.32, "largest_move_of_a_slab_atom_Å": 0.13, "wavenumbers_cm-1": "258i 21 27 32 37 43 51 63 74 84 86 96 112 117 118 132 163 173 175 192 197 202 205 211 225 262 291 302 325 328 341 359 369 371 379 393 409 470 480 482 507 761 786 794 804 810 817 831 832 841 849 859 877 1879", "structure_Å": "Ru1 0.00 0.00 2.44; F2 -3.10 -0.90 3.25; P3 -1.58 -1.09 3.62; F4 -1.72 -0.78 5.15; F5 -1.56 -2.66 3.72; F6 1.71 2.82 3.04; P7 1.65 1.26 3.27; F8 3.18 0.93 3.06; F9 1.70 1.31 4.85; F10 2.92 -1.80 2.86; P11 1.37 -1.76 3.11; F12 1.43 -1.83 4.68; F13 1.02 -3.27 2.86; F14 -2.85 1.84 2.52; P15 -1.30 1.80 2.83; F16 -0.92 3.29 2.44; F17 -1.44 2.11 4.37; H18 -0.84 -1.86 1.54; Si(s) -0.78 1.06 0.03; Ru(s) 1.56 0.18 -0.07; Ru(s) -0.85 -1.46 -0.04"}}, "notes": ["Whatever has over nine atoms other than H is in a wider cell than the rest. Each energy is taken against its own cell's clean slab."], "run_times": ["a search for a fragment's poses with the learned potential PET-MAD (130 atoms): 2,063 s on 16 vCPUs (Intel Xeon).", "a search for a step's saddles with the learned potential PET-MAD (130 atoms): 2,534 s on 16 vCPUs (AMD EPYC).", "rev-vdW-DF2 search for a saddle and its ends in our DFT code, with the learned potential PET-MAD choosing the steps, 3 runs (130 atoms): 2,203 to 4,269 s each on 16 vCPUs (AMD EPYC, Intel Xeon).", "rev-vdW-DF2 relaxation of a slab in our DFT code (112 atoms): 51 s on 16 vCPUs (AMD EPYC).", "rev-vdW-DF2 single point on a slab in our DFT code, with a search for lower electronic states, 3 runs (112 to 130 atoms): 32 to 1,889 s each on 16 vCPUs (AMD EPYC, Intel Xeon).", "r²SCAN+rVV10 single point on a slab in our DFT code, with a search for lower electronic states, 2 runs (112 to 130 atoms): 232 to 836 s each on 16 vCPUs (AMD EPYC, Intel Xeon).", "optB88-vdW single point on a slab in our DFT code, with a search for lower electronic states, 2 runs (112 to 130 atoms): 64 to 178 s each on 16 vCPUs (AMD EPYC, Intel Xeon).", "RPBE single point on a slab in our DFT code, with a search for lower electronic states, 2 runs (112 to 130 atoms): 51 to 69 s each on 16 vCPUs (AMD EPYC).", "searches for saddles and their ends with a learned potential, and not DFT (130 atoms): 45 s on one shared H100.", "rev-vdW-DF2 relaxation of a held top in our DFT code, with the learned potential PET-MAD choosing the steps, 2 runs (130 atoms): 268 to 424 s each on 16 vCPUs (Intel Xeon).", "rev-vdW-DF2 force constants of an adsorbate by finite differences in our DFT code, 3 runs (130 atoms): 759 to 1,333 s each on 16 vCPUs (AMD EPYC)."]}